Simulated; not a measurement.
{"formula": "Na5V3F12", "space_group": "P-62m", "property": "relaxed structure and formation energy", "method": {"name": "r²SCAN+U (U = 1 eV on V)", "program": "dft", "known_error": "On oxides and halides with a U in our tests, it missed measured formation enthalpies by 0.03 eV per atom and volumes by 1% on average. Its competing phases and elements may have used any of our builds. Put on one zero, their energies agreed within 0.13 meV per atom in nine of ten, but about one magnetic run in fifty ended in another state."}, "notes": ["A learned potential took the relaxation's first steps, and DFT finished it. No distortion of lower symmetry was looked for, except any that an order of spins or orbitals brings, so the crystal may be unstable against one.", "The hull is built from a list of measured and predicted phases of these elements, in the same method. Most of those were relaxed by a learned potential and then loosely by DFT, which in a few left the potential's cell as it was.", "The energies of the metals with a U, and of O₂, F₂ and Cl₂, each have a shift that is fitted to measured formation enthalpies.", "In our tests on fluorides of Cr and Co, the method favoured the metal's higher valence by about 0.2 eV per metal atom, which bears on the energy above the hull.", "The states at the Fermi level are averaged over about 0.1 eV.", "A label such as Na1 counts that element's sites, in the structure's order.", "The formation energy is relative to bcc Na, V's fitted energy and F₂'s fitted energy.", "Our list of phases has no other structure of this formula, so none was compared.", "r²SCAN+U can choose the wrong magnetic order, or give one to a crystal that really has none."], "caution": "Some of these results are doubtful; see the notes after them.", "values": {"formation_energy_eV_per_atom": -3.055, "energy_above_hull_meV_per_atom": 13, "band_gap_eV": 0.0, "states_at_fermi_level_per_eV_per_atom": 0.29, "unenhanced_sommerfeld_coefficient_mJ_per_K2_per_mol_of_atoms": 0.69, "density_g_per_cm3": 3.36, "volume_Å3_per_atom": 12.23, "magnetic_order": "ferromagnetic", "kind_of_order_is_decided_in_this_method": false, "net_moment_μB_per_formula_unit": 8.0, "dimensions_of_bonding": 3, "is_polar": false, "nearest_neighbours_Å": {"V–F": 2.0, "Na–F": 2.26}, "neighbours": {"Na1": "9 F (6 at 2.41 and 3 at 2.74 Å)", "Na2": "7 F (1 at 2.26, 4 at 2.34 and 2 at 2.44 Å)", "V": "6 F (2 at 2.00, 2 at 2.04 and 2 at 2.06 Å) [VF₆ octahedron, angles 78 to 103°]", "F1": "2 V at 2.04 Å (103° apart) and 3 Na (1 at 2.26 and 2 at 2.74 Å)", "F2": "2 V at 2.06 Å (102° apart) and 2 Na at 2.44 Å", "F3": "1 V at 2.00 Å and 4 Na (2 at 2.34 and 2 at 2.41 Å)"}, "shortest_distances_of_other_pairs_Å": {"Na–Na": 3.19, "V–V": 3.19, "Na–V": 3.36}, "lowest_mixture_of_other_formulas": [{"formula": "NaVF3", "space_group": "Pnma", "share_of_atoms": 0.5, "formation_energy_eV_per_atom": -3.008, "structure_is_from": "the Materials Project"}, {"formula": "Na3VF6", "space_group": "P2_1/c", "share_of_atoms": 0.5, "formation_energy_eV_per_atom": -3.127, "structure_is_from": "the Materials Project"}], "energy_above_that_mixture_meV_per_atom": 13}, "structure": {"cell": {"a": 9.414, "c": 3.188}, "sites": [["Na", "2c", "1/3", "2/3", 0], ["Na", "3f", 0.2953, 0, 0], ["V", "3g", 0.6699, 0, 0.5], ["F", "3f", 0.5353, 0, 0], ["F", "3f", 0.8081, 0, 0], ["F", "6k", 0.2016, 0.4468, 0.5]], "relaxed_in": "r²SCAN+U (U = 1 eV on V)", "before_relaxation": {"source": "a calculated one from the Alexandria database", "space_group": "P-62m", "cell": {"a": 9.639, "c": 3.252}, "sites": [["Na", "2c", "1/3", "2/3", 0], ["Na", "3f", 0.2974, 0, 0], ["V", "3g", 0.6707, 0, 0.5], ["F", "3f", 0.5365, 0, 0], ["F", "3f", 0.8077, 0, 0], ["F", "6k", 0.2018, 0.4459, 0.5]]}}, "notes_on_the_results": {"notes": ["Through its 9 F, Na1 shares faces with 5 Na, edges with 6 V, and corners with 9 Na. Through its 7 F, Na2 shares faces with 2 Na, edges with 2 Na and 4 V, and corners with 6 Na and 2 V. Through its 6 F, V shares edges with 8 Na and 2 V, and corners with 2 Na.", "The relaxed crystal is itself among the listed phases, one from Alexandria.", "The magnetic order is undecided, since the lowest states are too close to rank with confidence.", "Occupations of the d shells' natural orbitals, out of 1 for each spin, with U = 1 eV on V: V, majority 1.00, 0.99, 0.70, 0.15, 0.13 and minority 0.13, 0.11, 0.05 × 2, 0.04.", "The electrons with a U may settle in several states, and this is the lowest that a search found in this cell.", "It has no gap, as the valence and conduction bands overlap, by at least 0.39 eV.", "The crystal comes out as a metal with its U, which suits insulators: a U favours moments, and an order of charges or orbitals that would open a gap can be missed."]}, "run_times": {"relaxation_and_ground_state": ["The learned potential PET-OMat, first guess at the structure, which DFT may not use (20 atoms): 10 s on 4 vCPUs (AMD EPYC).", "r²SCAN+U single point, 11 runs (20 atoms): from 18 s (81 k-points, light settings) to 46 s (160 k-points, spin-polarised, light settings) on 4 vCPUs (Intel Xeon), summing to 6.1 min.", "r²SCAN+U single point, 12 runs (spin-polarised): from 18 s (40 atoms, 45 k-points, light settings) to 3.6 min (40 atoms, 288 k-points) on 16 vCPUs (Intel Xeon), summing to 11 min.", "r²SCAN+U search for the lowest filling of the orbitals, 2 runs (20 atoms, 20 k-points, spin-polarised, light settings): 29 s to 2.9 min each on 4 vCPUs (Intel Xeon).", "r²SCAN+U relaxation, 2 runs (spin-polarised): 42 s (20 atoms, 192 k-points, 6 steps) and 87 s (40 atoms, 96 k-points, 4 steps) on 16 vCPUs (Intel Xeon).", "r²SCAN+U single point with band energies, 4 runs (20 atoms, 576 k-points, spin-polarised): from 46 s (bands at 38 k-points) to 1.8 min (bands at 293 k-points) on 16 vCPUs (Intel Xeon), summing to 4.2 min.", "Together these used 5.2 vCPU-hours."]}}